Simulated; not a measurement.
{"formula": "Ag3CuRh2O6", "space_group": "C2/m", "property": "magnetic ground state among collinear orders", "method": {"name": "r²SCAN+U (U = 3 eV on Cu)", "program": "dft", "known_error": "It can choose the wrong order, or give one to a crystal that really has none, and on three antiferromagnets of divalent Cu in our tests, r²SCAN with a U made the strongest coupling 1.3 to 1.9 times the measured one. Its competing phases and elements may have used any of our builds. Put on one zero, their energies agreed within 0.13 meV per atom in nine of ten, but about one magnetic run in fifty ended in another state."}, "notes": ["The moments are spins alone, and a site's is that within a sphere whose radius is about 0.4 of its atom's shortest bond.", "A label such as O1 counts that element's sites, in the structure's order."], "caution": "Some of these results are doubtful; see the notes after them.", "values": {"magnetic_order": "ferromagnetic", "kind_of_order_is_decided_in_this_method": true, "net_moment_μB_per_formula_unit": 2.0, "magnetisation_T": 0.16, "site_moments_μB": {"Cu": 0.81, "Rh": 0.14, "O1": 0.12, "O2": 0.13}, "spin_polarisation_at_fermi_level_percent": -91, "whole_band_gap_of_the_insulating_spin_eV": 1.21, "list_of_orders": [{"order": "parallel spins", "energy_meV_per_magnetic_atom": 0}, {"order": "spins opposed in none of the Cu–Cu pairs at 5.25 Å, all at 5.28 Å and none at 6.47 Å", "energy_meV_per_magnetic_atom": 9.6}, {"order": "spins opposed in half of the Cu–Cu pairs at 5.25 Å, 3/4 at 5.28 Å and none at 6.47 Å", "energy_meV_per_magnetic_atom": 10.4}, {"order": "spins opposed in none of the Cu–Cu pairs at 5.25 Å, all at 5.28 Å and all at 6.47 Å", "energy_meV_per_magnetic_atom": 15.1}, {"order": "spins opposed in all of the Cu–Cu pairs at 5.25 Å, half at 5.28 Å and all at 6.47 Å", "energy_meV_per_magnetic_atom": 16.0}]}, "structure": {"cell": {"a": 5.247, "b": 9.161, "c": 6.47, "beta": 106.3}, "sites": [["Ag", "2a", 0, 0, 0], ["Ag", "4g", 0, 0.3308, 0], ["Cu", "2d", 0, 0.5, 0.5], ["Rh", "4h", 0, 0.1665, 0.5], ["O", "4i", 0.1145, 0, 0.3382], ["O", "8j", 0.1117, 0.3315, 0.3357]], "relaxed_in": "r²SCAN+U (U = 3 eV on Cu)", "starting_structure": "a calculated one, made by putting other elements into a structure from the Materials Project or the Crystallography Open Database and relaxing it with the learned potential PET-OMat"}, "ground_state": {"method": "r²SCAN+U", "program": "dft", "energy_above_hull_meV_per_atom": 0}, "notes_on_the_results": {"notes": ["By their coarse meshes of k-points, the list's energies can be several meV off.", "The polarisation is averaged over about 0.1 eV, and is negative since it favours the minority spin.", "This is the lowest state found from 15 collinear starts. The list's distances and energies, per Cu, are from rougher runs with fewer k-points, on the structure relaxed from parallel spins. With the two compared states relaxed and with the full k-points, the best other state lies 4.5 meV per Cu higher. The list leaves out further states, from +18.3 up.", "The electrons with a U may settle in several states, and this is the lowest that a search found in this cell.", "It is a half-metal, with its gap in the majority spin. The polarisation's average reaches an edge of that gap, so the polarisation isn't a half-metal's 100% in the other spin, and the crystal may only be near one.", "The crystal comes out as a metal with its U, which suits insulators: a U favours moments, and an order of charges or orbitals that would open a gap can be missed."]}}